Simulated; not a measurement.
{"subject": "Diffusion of one Mo adatom on one layer of pseudomorphic Ru on Rh(111)", "series": ["Adatoms on one layer of pseudomorphic Ru on Rh(111), in which the adatom changes", "Mo adatoms on Rh(111), with a pseudomorphic cap beneath them, in which the cap changes"], "substrate": "The cell has Rh₄₈Ru₁₆ and one adatom, in 10.69 × 10.69 Å at 60°, and is 22.1 Å high. It was cut from the fcc crystal (a = 3.780 Å in PBEsol), with close-packed rows along x, and its lowest 32 atoms are held. The added element's arrangement is a chosen model, begun on the sites that continue the metal's own stacking, and wasn't compared with others, such as mixed, clustered or misfitted ones. The clean slab was relaxed in each semilocal method, also from one random shake, which found nothing lower by over 0.02 eV. No other reconstruction was tried, whatever the real face does.", "method": {"PBEsol": "Plane-wave PAW in the DFT code, with a cutoff of 420 eV (the middle of a smooth one), 3 × 3 k-points centred on Γ, Gaussian smearing of 0.15 eV extrapolated to zero, and a dipole correction. Sites and saddles were run without spin, unless a test of each found a lower magnetic state. Each site and saddle is converged to 0.03 eV/Å on DFT's own forces, and each saddle's DFT curvature along its path is negative or nearly zero, unless a doubt says otherwise. Forces had an SCF tolerance of 1e-6 eV an atom, which is looser than the default. Each energy had the default, and the program's search for lower electronic states. In a magnetic slab that search keeps the order of the slab's moments.", "r²SCAN+rVV10": "Converged in the same way at its own lattice constant (+0.2%), with a cutoff of 450 eV. Its points began at PBEsol's, and it had no search of its own for other sites or paths.", "RPBE": "Converged in the same way at its own lattice constant (+1.9%), with a cutoff of 420 eV. Its points began at PBEsol's, and it had no search of its own for other sites or paths.", "search": "The learned potential PET-MAD-S v1.6.0 and then PET-OMAD-S v1.0.0, corrected to this case's 13 PBEsol points, proposed the structures. From 6 unlike places it found 2 sites and traced 2 paths between sites, and 1 exchange with one surface atom, of which DFT followed the lowest if it came within about 0.6 eV of the hops. Every energy here is DFT's, but which sites a saddle joins, and the stability of each point in other directions, rest on that corrected potential. An exchange that DFT didn't follow can still end far below the adatom's lowest site.", "left_out": "The energies have no zero-point or thermal part, and no spin–orbit coupling. The cell is neutral, and the surface has no defects but those named."}, "known_errors": ["No measurement on a strained, capped, alloyed or partly covered metal was compared. Against 87 measured barriers on flat faces, mostly of metals, r²SCAN+rVV10's median error is 26% (0.08 eV), more often too high than too low, which misses our mark of 20%. Between cases that share an adatom or a substrate and differ by over 0.1 eV, it has the right order in 169 of 186 pairs, with a mean error of 47% of the mean difference. The measurements have errors too, and those of different laboratories sometimes differ severalfold. On the 67 that all three have, the median errors are 25% in r²SCAN+rVV10, 26% in PBEsol and 19% in RPBE.", "Against 26 measured adsorption energies of metal atoms, nearly all on metals, r²SCAN+rVV10's median error is 26% (0.53 eV; always guessing the measured median gives 15%), and it binds too strongly in 21. That misses our mark of 10%.", "A harder search from other starts, begun on another potential, was made for 24 random cases of this sort. It changed none of 31 barriers by over 0.03 eV, and 2 more had a value in only one of the searches. Rearranged structures are only met by chance, and it met one over 0.1 eV below the usual search's lowest in 1 of those cases. In one its lowest site was 1.6 eV (20%) higher.", "In 15 random cases on flat metals, two more layers with a finer k-mesh and more vacuum changed barriers by a mean of 0.01 eV (2% of their mean size) and at most 0.03 eV, and adsorption energies by a mean of 0.04 eV (1% or less of their mean size) and at most 0.14 eV. In 1 case the larger cell gave no barrier. In one more the two cells' lowest sites were unlike structures, 2.8 eV apart.", "In 11 random cases on flat metals, a wider cell changed barriers by a mean of 0.01 eV (3% of their mean size) and at most 0.07 eV, and adsorption energies by a mean of 0.04 eV (1% of their mean size) and at most 0.11 eV. In one more the two cells' lowest sites were unlike structures, 1.1 eV apart."], "meanings": "An adsorption energy is from the clean slab and the free atom, and is negative where the atom binds. A barrier for hopping is the highest saddle on the lowest route that was found from the adatom's lowest site to a copy of it, less that site's energy. A structure counts as rearranged, and not as a site, if an atom of the slab has left its place, or if the adatom lies over 2 Å below where it would touch the slab from above (by covalent radii).", "doubts": ["Some of these results are doubtful; see the notes after them."], "energies_eV": {"barrier for hopping, in the easiest direction": {"PBEsol": 0.504, "r²SCAN+rVV10": 0.5, "RPBE": 0.455}, "adsorption energy": {"PBEsol": -6.499, "r²SCAN+rVV10": -5.468, "RPBE": -5.197}}, "agreement_between_methods": ["The barrier for hopping spans 0.049 eV among these 3 methods, or 10% of their mean size.", "The adsorption energy spans 1.302 eV among these 3 methods, or 23% of their mean size.", "They agree on the sign of each energy that more than one of them gives."], "rates_per_second": {"about": "At 25, 100, 250 and 400 °C, for crossing one copy of that saddle from the site that its barrier counts from, by transition-state theory with no tunnelling or recrossing. Every method takes PBEsol's prefactors, which treat the adatom alone, on a held slab, as a quantum harmonic oscillator. The prefactors haven't been checked against measurements, and an error of 0.1 eV in a barrier changes a rate 49-fold at 25 °C and 5.6-fold at 400 °C.", "hopping, in the easiest direction": {"prefactor": "2.7e12, 2.7e12, 2.7e12, 2.7e12 (from vibrations of 3.4, 3.4 and 7.7 THz at the site, and 4.5 and 7.6 THz across the saddle)", "PBEsol": "8.1e3, 4.2e5, 3.7e7, 4.5e8", "r²SCAN+rVV10": "9.5e3, 4.7e5, 4.1e7, 4.8e8", "RPBE": "5.5e4, 1.9e6, 1.1e8, 1.0e9", "fastest_over_slowest": "6.7, 4.6, 3, 2.3"}}, "routes_in_PBEsol": {"barrier for hopping, in the easiest direction": "Routes of this height span the whole plane. On the corrected potential one of them has 2 moves, of 1.5 and 1.5 Å, and advances by (1.3, 2.3) Å."}, "sites_and_saddles_in_PBEsol": {"lowest site": {"place": "an hcp hollow (above an atom of the second layer)", "nearest_neighbours_A": "3 Ru at 2.32", "height_over_the_clean_slab's_outermost_atom_A": 1.68, "most_displaced_atom_of_the_slab": "Ru, by 0.14 Å", "adatom's_Bader_charge_e": 0.52, "adatom's_Hirshfeld_moment_muB": 0.0, "change_in_the_work_function_eV": -0.74, "atoms_around_the_adatom_A": "Mo 0.00 0.00 0.00; Ru 0.00 -1.66 -1.62; Ru -1.44 0.83 -1.62; Ru 1.44 0.83 -1.62; Ru 2.69 -1.55 -1.67; Ru 0.00 3.11 -1.67; Ru -2.69 -1.55 -1.67; Rh 0.00 0.00 -3.79"}, "saddle of the hop": {"energy_over_the_lowest_site_eV": 0.504, "place": "0.2 Å from a bridge", "nearest_neighbours_A": "2 Ru at 2.24, 1 Ru at 2.65", "height_over_the_clean_slab's_outermost_atom_A": 1.7, "most_displaced_atom_of_the_slab": "Ru, by 0.18 Å", "adatom's_Bader_charge_e": 0.5, "adatom's_Hirshfeld_moment_muB": 0.0, "change_in_the_work_function_eV": -0.73, "adatom's_rough_share_of_the_motion_along_the_path": 0.88, "atoms_around_the_adatom_A": "Mo 0.00 0.00 0.00; Ru 0.59 1.40 -1.65; Ru -0.91 -1.21 -1.65; Ru 1.85 -1.07 -1.58; Ru -2.20 1.27 -1.64; Ru 0.50 -3.40 -1.68; Ru 3.20 1.27 -1.68; Rh -0.84 0.48 -3.79; Ru -0.84 3.60 -1.70; Ru -3.54 -1.07 -1.70"}, "other site 1": {"energy_over_the_lowest_site_eV": 0.364, "place": "an fcc hollow (above no atom of the second layer)", "nearest_neighbours_A": "3 Ru at 2.31", "height_over_the_clean_slab's_outermost_atom_A": 1.72, "most_displaced_atom_of_the_slab": "Ru, by 0.16 Å", "adatom's_Bader_charge_e": 0.53, "adatom's_Hirshfeld_moment_muB": 0.0, "change_in_the_work_function_eV": -0.7, "atoms_around_the_adatom_A": "Mo 0.00 0.00 0.00; Ru -1.44 -0.83 -1.61; Ru 1.44 -0.83 -1.61; Ru 0.00 1.67 -1.61; Ru 0.00 -3.12 -1.69; Ru -2.70 1.56 -1.69; Ru 2.70 1.56 -1.69; Rh 0.00 -1.53 -3.81; Rh 1.33 0.77 -3.81; Rh -1.33 0.77 -3.81"}}, "clean_surface": {"work_function_eV": {"PBEsol": 5.34, "r²SCAN+rVV10": 5.33, "RPBE": 5.01}, "top_layer's_d_band_centre_from_the_Fermi_level_eV": {"PBEsol": {"Ru": -1.47}}, "largest_Hirshfeld_moment_of_an_atom_muB": {"PBEsol": 0.0, "r²SCAN+rVV10": 0.3, "RPBE": 0.0}}, "free_atom": {"moment_muB": {"PBEsol": 6.0, "r²SCAN+rVV10": 6.0, "RPBE": 6.0}}, "notes_on_the_results": {"doubts": ["For the saddle of the hop, the program warned in r²SCAN+rVV10 that it couldn't confirm the electronic state as the lowest.", "The clean slab is magnetic in r²SCAN+rVV10 (up to 0.30 μB on an atom), but not in PBEsol and RPBE. That magnetism may be an error of the functional, which its values then carry."]}, "run_times": ["r²SCAN+rVV10 relaxation of a bulk metal in the DFT code (1 atoms): 9 s on 8 vCPUs (AMD EPYC).", "r²SCAN+rVV10 relaxation of a clean slab (64 atoms): 1,303 s on 16 vCPUs (AMD EPYC).", "PBEsol relaxation of a bulk metal in the DFT code (1 atoms): 8 s on 8 vCPUs (AMD EPYC).", "PBEsol relaxation of a clean slab, 2 runs (64 atoms): 93 to 196 s each on 16 vCPUs (AMD EPYC).", "search for sites and paths on the learned potential PET-MAD-S v1.6.0 (65 atoms): 171 s on 8 vCPUs (AMD EPYC).", "PBEsol single points that steer the search in the DFT code, 2 runs (65 atoms): 106 to 385 s each on 16 vCPUs (AMD EPYC, Intel Xeon).", "search for sites and paths on the learned potential PET-OMAD-S v1.0.0, corrected to the DFT points so far, 2 runs (65 atoms): 82 to 128 s each on 8 vCPUs (AMD EPYC).", "PBEsol points that settle a minimum, and its search for lower states, in the DFT code, 2 runs (65 atoms): 265 to 349 s each on 16 vCPUs (AMD EPYC).", "PBEsol points that settle a saddle, and its search for lower states, in the DFT code (65 atoms): 842 s on 16 vCPUs (Intel Xeon).", "PBEsol single point of a clean slab, with the search for lower states, in the DFT code (64 atoms): 191 s on 16 vCPUs (AMD EPYC).", "PBEsol states of a free atom in the DFT code (1 atoms): 10 s on 8 vCPUs (AMD EPYC).", "PBEsol single points for the adatom's vibrations in the DFT code, 2 runs (65 atoms): 121 to 249 s each on 16 vCPUs (AMD EPYC, Intel Xeon).", "r²SCAN+rVV10 single point of a clean slab, with the search for lower states, in the DFT code (64 atoms): 303 s on 16 vCPUs (AMD EPYC).", "r²SCAN+rVV10 states of a free atom in the DFT code (1 atoms): 25 s on 8 vCPUs (AMD EPYC).", "r²SCAN+rVV10 points that settle a minimum, and its search for lower states, in the DFT code (65 atoms): 754 s on 16 vCPUs (AMD EPYC).", "r²SCAN+rVV10 points that settle a saddle, and its search for lower states, in the DFT code (65 atoms): 2,241 s on 16 vCPUs (Intel Xeon).", "RPBE relaxation of a bulk metal in the DFT code (1 atoms): 8 s on 8 vCPUs (AMD EPYC).", "RPBE relaxation of a clean slab, 2 runs (64 atoms): 73 to 371 s each on 16 vCPUs (AMD EPYC).", "RPBE single point of a clean slab, with the search for lower states, in the DFT code (64 atoms): 438 s on 16 vCPUs (AMD EPYC).", "RPBE states of a free atom in the DFT code (1 atoms): 9 s on 8 vCPUs (AMD EPYC).", "RPBE points that settle a minimum, and its search for lower states, in the DFT code (65 atoms): 335 s on 16 vCPUs (AMD EPYC).", "RPBE points that settle a saddle, and its search for lower states, in the DFT code (65 atoms): 729 s on 16 vCPUs (Intel Xeon)."]}